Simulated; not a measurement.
{"formula": "ScPd14Cu", "space_group": "P4/mmm", "property": "orbital make-up of the electronic states", "method": {"name": "r²SCAN, with Löwdin's projections of the states", "program": "our DFT code", "known_error": "In our tests on 61 crystals, our DFT code and VASP agreed within 0.05 eV on a centre and 1 point on a share nine times in ten, but another choice of orbitals often changes a share by 10 to 60% of itself, and typically moves a centre by 0.1 eV, or by 0.3 for an early metal's d and 0.7 for a metal's p."}, "notes": ["Our DFT code projects the states on free atoms' orbitals, made orthogonal by Löwdin's method, and our own script averages over energy, so counts and shares are approximate.", "A shell's centre is the mean energy of the middle 80% of its filled states, over all its element's atoms, and its marks are the means around their 10% and 90% points. Its count includes its share of the bonds, so a formally empty shell has one too.", "Energies are from the Fermi level, and states are counted down to −12 eV, or −17 for Sc 3d. A shell may have gaps between its marks, so its centre is a mean and needn't be a level. Weight in a distant band can pull a mark far out, and the centre too.", "Densities of states are of both spins, and are converged to about 5%, except beside narrow peaks and in dips. Those at the Fermi level are averaged over about 0.1 eV, so beside a steep edge they take in its tail.", "The rest of the states lies in shells that aren't named, such as most elements' outer s, or in no orbital, as between the atoms. Most metals' empty p shells aren't projected on, so their neighbours' counts and shares take in part of that weight.", "The d shell of Sc is wide enough to take in part of the neighbours' states, so its weight in the filled states and at the Fermi level can be too high."], "values": {"filled_shells": {"Sc 3d": {"electrons_per_atom": 1.7, "centre_eV": -2.81, "lower_mark_eV": -4.7, "upper_mark_eV": -0.8}, "Pd 4d": {"electrons_per_atom": 9.3, "centre_eV": -2.54, "lower_mark_eV": -4.5, "upper_mark_eV": -0.5}, "Cu 3d": {"electrons_per_atom": 9.8, "centre_eV": -1.95, "lower_mark_eV": -3.5, "upper_mark_eV": -0.7}}, "states_at_the_fermi_level_per_eV_per_atom": 1.18, "mean_states_per_eV_per_atom_in_ranges_from_the_fermi_level": {"−1.5 to 0 eV": 1.76, "−0.3 to 0 eV": 1.57, "0 to 0.3 eV": 0.76, "0 to 1.5 eV": 0.4}, "shares_at_the_fermi_level_percent": {"Pd 4d": 92, "Cu 3d": 1, "Sc 3d": 1, "the rest": 7}, "states_at_the_fermi_level_per_eV_per_atom_of_its_element": {"Sc 3d": 0.1, "Pd 4d": 1.23, "Cu 3d": 0.19}}, "structure": {"cell": {"a": 5.519, "c": 7.839}, "sites": [["Sc", "1a", 0, 0, 0], ["Pd", "1b", 0, 0, 0.5], ["Pd", "1d", 0.5, 0.5, 0.5], ["Pd", "2e", 0, 0.5, 0.5], ["Pd", "2f", 0, 0.5, 0], ["Pd", "8r", 0.2515, 0.2515, 0.2461], ["Cu", "1c", 0.5, 0.5, 0]], "relaxed_in": "r²SCAN", "starting_structure": "a calculated one from the Alexandria database"}, "ground_state": {"method": "r²SCAN", "program": "our DFT code", "energy_above_hull_meV_per_atom": 14, "magnetic_order": "none"}, "notes_on_the_results": {"notes": ["Within 1.5 eV of the Fermi level the density of states, per eV and atom and averaged over about 0.1 eV, is highest (2.00) at −0.40 eV. Within 1.5 eV of the Fermi level it is lowest (0.26) at +1.10 eV."]}, "run_times": {"this_property": ["Our DFT code, r²SCAN single point with density of states (16 atoms, 245 k-points, 1,296-point k-mesh for the density of states): 70 s on 16 vCPUs (Intel Xeon)."]}}